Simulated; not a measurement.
{"formula": "Hf2Cu2Ga3", "space_group": "C2/m", "property": "orbital make-up of the electronic states", "method": {"name": "r²SCAN, with Löwdin's projections of the states", "program": "our DFT code", "known_error": "In our tests on 61 crystals, our DFT code and VASP agreed within 0.05 eV on a centre and 1 point on a share nine times in ten, but another choice of orbitals often changes a share by 10 to 60% of itself, and typically moves a centre by 0.1 eV, or by 0.3 for an early metal's d and 0.7 for a metal's p."}, "notes": ["Our DFT code projects the states on free atoms' orbitals, made orthogonal by Löwdin's method, and our own script averages over energy, so counts and shares are approximate.", "A shell's centre is the mean energy of the middle 80% of its filled states, over all its element's atoms, and its marks are the means around their 10% and 90% points. Its count includes its share of the bonds, so a formally empty shell has one too.", "Energies are from the Fermi level, and states are counted down to −12 eV, or −17 for Hf 5d, Ga 4s and Ga 4p. A shell may have gaps between its marks, so its centre is a mean and needn't be a level. Weight in a distant band can pull a mark far out, and the centre too.", "Densities of states are of both spins, and are converged to about 5%, except beside narrow peaks and in dips. Those at the Fermi level are averaged over about 0.1 eV, so beside a steep edge they take in its tail.", "The rest of the states lies in shells that aren't named, such as most elements' outer s, or in no orbital, as between the atoms. Most metals' empty p shells aren't projected on, so their neighbours' counts and shares take in part of that weight.", "These states are calculated without spin–orbit coupling, which would split Hf 5d."], "values": {"filled_shells": {"Hf 5d": {"electrons_per_atom": 3.1, "centre_eV": -2.38, "lower_mark_eV": -6.4, "upper_mark_eV": -0.4}, "Cu 3d": {"electrons_per_atom": 9.6, "centre_eV": -3.85, "lower_mark_eV": -4.8, "upper_mark_eV": -2.6}, "Ga 4s": {"electrons_per_atom": 1.0, "centre_eV": -7.4, "lower_mark_eV": -10.4, "upper_mark_eV": -2.8}, "Ga 4p": {"electrons_per_atom": 2.5, "centre_eV": -3.72, "lower_mark_eV": -8.3, "upper_mark_eV": -0.9}}, "states_at_the_fermi_level_per_eV_per_atom": 0.36, "mean_states_per_eV_per_atom_in_ranges_from_the_fermi_level": {"−1.5 to 0 eV": 0.46, "−0.3 to 0 eV": 0.36, "0 to 0.3 eV": 0.37, "0 to 1.5 eV": 0.38}, "shares_at_the_fermi_level_percent": {"Hf 5d": 59, "Ga 4p": 22, "Cu 3d": 8, "Ga 4s": 2, "the rest": 9}, "states_at_the_fermi_level_per_eV_per_atom_of_its_element": {"Hf 5d": 0.74, "Cu 3d": 0.099, "Ga 4s": 0.019, "Ga 4p": 0.18}}, "structure": {"cell": {"a": 9.736, "b": 4.007, "c": 6.156, "beta": 113.23}, "sites": [["Hf", "4i", 0.3503, 0, 0.2302], ["Cu", "4i", 0.093, 0, 0.4237], ["Ga", "2a", 0, 0, 0], ["Ga", "4i", 0.3443, 0, 0.7395]], "relaxed_in": "r²SCAN", "starting_structure": "a calculated one from the Alexandria database"}, "ground_state": {"method": "r²SCAN", "program": "our DFT code", "energy_above_hull_meV_per_atom": 67, "magnetic_order": "none"}, "notes_on_the_results": {"notes": ["Within 1.5 eV of the Fermi level the density of states, per eV and atom and averaged over about 0.1 eV, is highest (0.56) at the lower end of that range. Within 1.5 eV of the Fermi level it is lowest (0.25) at +1.15 eV.", "The remaining notes are on the crystal's structure and ground state.", "Another structure of this formula, one from Alexandria in space group Cmcm, lies 46 meV per atom below the crystal."]}, "run_times": {"this_property": ["Our DFT code, r²SCAN single point with density of states (7 atoms, 700 k-points, 3,888-point k-mesh for the density of states): 1.8 min on 16 vCPUs (Intel Xeon)."]}}